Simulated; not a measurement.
{"formula": "LiGdCl4", "space_group": "I4_1/a", "property": "magnetic ground state among collinear orders", "method": {"name": "r²SCAN", "program": "dft", "known_error": "On compounds whose moments are Gd's in our tests, it told rightly whether a magnet has a net moment or is an antiferromagnet in 74 of 88, and gave a net moment to 14 of the 68 antiferromagnets. Its competing phases and elements may have used one too. Put on one zero, their energies agreed within 0.13 meV per atom in nine of ten, but about one magnetic run in fifty ended in another state."}, "notes": ["The moments are spins alone, and a site's is that within a sphere whose radius is about 0.4 of its atom's shortest bond.", "The gap of a halide in r²SCAN is typically 25 to 35% too narrow, by our tests."], "caution": "Some of these results are doubtful; see the notes after them.", "structure": {"origin_choice": 2, "cell": {"a": 6.465, "c": 13.201}, "sites": [["Li", "4a", 0, 0.25, 0.125], ["Gd", "4b", 0, 0.25, 0.625], ["Cl", "16f", 0.1702, 0.0322, 0.7952]], "relaxed_in": "r²SCAN", "starting_structure": "a measured one from the Crystallography Open Database"}, "values": {"magnetic_order": "ferromagnetic", "kind_of_order_is_decided_in_this_method": false, "net_moment_μB_per_formula_unit": 7.0, "magnetisation_T": 0.59, "site_moments_μB": {"Gd": 6.97}, "list_of_orders": [{"order": "parallel spins", "energy_meV_per_magnetic_atom": 0}, {"order": "spins opposed in 1/4 of the Gd–Gd pairs at 4.62 Å and half at 6.47 Å", "energy_meV_per_magnetic_atom": 0.2}, {"order": "spins opposed in half of the Gd–Gd pairs at 4.62 Å and none at 6.47 Å", "energy_meV_per_magnetic_atom": 0.3}, {"order": "spins opposed in half of the Gd–Gd pairs at 4.62 Å and all at 6.47 Å", "energy_meV_per_magnetic_atom": 0.3}, {"order": "spins opposed in all of the Gd–Gd pairs at 4.62 Å and none at 6.47 Å", "energy_meV_per_magnetic_atom": 0.7}]}, "ground_state": {"method": "r²SCAN", "program": "dft", "energy_above_hull_meV_per_atom": 1}, "notes_on_the_results": {"notes": ["By their coarse meshes of k-points, the list's energies can be several meV off.", "The lowest orders that were compared lie within 1 meV per magnetic atom of each other, so in this method the crystal would order only below about 10 K, if at all, unless other pairs of spins couple more strongly.", "Learned potentials relaxed some other structures of this formula and put them higher, and DFT didn't calculate them, so one may still be lower.", "The magnetic order is undecided, since the lowest states are too close to rank with confidence. One of them has opposed spins and no net moment, and the values are for another.", "This is the lowest state found from six collinear starts. The list's distances and energies, per Gd, are from rougher runs with fewer k-points, on the structure relaxed from parallel spins. With the full k-points, and relaxed only where that promised a gain, the best other state lies 0.2 meV per Gd higher. The list leaves out further states, from +0.5 up."]}}